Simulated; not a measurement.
{"formula": "IrZn13", "space_group": "C2/m", "property": "relaxed structure and formation energy", "method": {"name": "r²SCAN", "program": "dft", "known_error": "On alloys and other crystals with few anions or none in our tests, it missed measured formation enthalpies by 0.05 eV per atom and volumes by 1.5% on average. Its competing phases and elements may have used any of our builds. Put on one zero, their energies agreed within 0.13 meV per atom in nine of ten, but about one magnetic run in fifty ended in another state."}, "notes": ["A learned potential took the relaxation's first steps, and DFT finished it. No distortion of lower symmetry was looked for, except any that an order of spins or orbitals brings, so the crystal may be unstable against one.", "The values with spin–orbit coupling rest on a further run, with no atom moved. All the others leave it out.", "The hull is built from a list of measured and predicted phases of these elements, in the same method. Most of those were relaxed by a learned potential and then loosely by DFT, which in a few left the potential's cell as it was.", "In our tests the cohesive energies of 22 transition metals missed by 0.4 eV per atom on average, and a compound carries its elements' errors in proportion.", "The states at the Fermi level are averaged over about 0.1 eV.", "A label such as Zn1 counts that element's sites, in the structure's order.", "The formation energy is relative to fcc Ir and hcp Zn.", "Our list of phases has no other structure of this formula, so none was compared."], "values": {"formation_energy_eV_per_atom": -0.122, "energy_above_hull_meV_per_atom": 0, "cohesive_energy_eV_per_atom": 2.0, "band_gap_eV": 0.0, "states_at_fermi_level_per_eV_per_atom": 0.2, "unenhanced_sommerfeld_coefficient_mJ_per_K2_per_mol_of_atoms": 0.47, "density_g_per_cm3": 8.63, "volume_Å3_per_atom": 14.32, "magnetic_order": "none", "formation_energy_with_spin_orbit_eV_per_atom": -0.12, "band_gap_with_spin_orbit_eV": 0.0, "states_at_fermi_level_with_spin_orbit_per_eV_per_atom": 0.2, "dimensions_of_bonding": 3, "is_polar": false, "nearest_neighbours_Å": {"Zn–Zn": 2.48, "Ir–Zn": 2.54}, "neighbours": {"Ir": "12 Zn at 2.54 to 2.65 Å [icosahedron]", "Zn1": "2 Ir at 2.54 Å and 10 Zn (4 at 2.73, 2 at 2.75 and 4 at 2.84 Å) [icosahedron]", "Zn2": "12 Zn (10 at 2.53 to 2.79 and 2 at 3.14 Å) and 1 Ir at 2.64 Å", "Zn3": "10 Zn at 2.53 to 2.74 Å", "Zn4": "10 Zn at 2.54 to 2.91 Å and 1 Ir at 2.65 Å", "Zn5": "12 Zn at 2.48 to 3.19 Å and 1 Ir at 2.62 Å"}, "lowest_mixture_of_other_formulas": [{"formula": "Ir3Zn22", "space_group": "C2/m", "share_of_atoms": 0.595, "formation_energy_eV_per_atom": -0.185, "structure_is_by_analogy": true}, {"formula": "Zn", "share_of_atoms": 0.405}], "energy_above_that_mixture_meV_per_atom": -12}, "structure": {"cell": {"a": 10.782, "b": 7.448, "c": 5.089, "beta": 101.07}, "sites": [["Ir", "2a", 0, 0, 0], ["Zn", "2c", 0, 0, 0.5], ["Zn", "4i", 0.2244, 0, 0.866], ["Zn", "4i", 0.3878, 0, 0.5688], ["Zn", "8j", 0.08, 0.305, 0.8232], ["Zn", "8j", 0.1812, 0.183, 0.3007]], "relaxed_in": "r²SCAN", "before_relaxation": {"source": "a calculated one, made by putting other elements into a structure from the Materials Project or the Crystallography Open Database and relaxing it with the learned potential PET-OMat", "space_group": "C2/m", "cell": {"a": 10.77, "b": 7.809, "c": 5.127, "beta": 100.61}, "sites": [["Ir", "2a", 0, 0, 0], ["Zn", "2c", 0, 0, 0.5], ["Zn", "4i", 0.2367, 0, 0.8921], ["Zn", "4i", 0.3848, 0, 0.5573], ["Zn", "8j", 0.0801, 0.2884, 0.8055], ["Zn", "8j", 0.1785, 0.1896, 0.2971]]}}, "notes_on_the_results": {"notes": ["The relaxed crystal is itself among the listed phases, one built by analogy with a form of RhZn₁₃.", "No lower state came from starting with parallel spins."]}, "run_times": {"relaxation_and_ground_state": ["The learned potential PET-MAD, first guess at the structure, which DFT may not use (14 atoms): 16 s on 4 vCPUs (AMD EPYC).", "r²SCAN single point, 2 runs (14 atoms): 30 s (192 k-points, light settings) and 32 s (54 k-points, spin-polarised) on 4 vCPUs (Intel Xeon).", "r²SCAN single point, 3 runs (14 atoms): from 11 s (480 k-points) to 17 s (192 k-points, spin-polarised, light settings) on 16 vCPUs, summing to 44 s.", "r²SCAN relaxation, 2 runs (14 atoms): 16 s (480 k-points, 4 steps) and 21 s (192 k-points, 7 steps) on 16 vCPUs.", "r²SCAN single point with band energies (14 atoms, 243 k-points, bands at 326 k-points): 23 s on 16 vCPUs (Intel Xeon).", "r²SCAN single point with density of states (14 atoms, 105 k-points, 840-point k-mesh for the density of states): 21 s on 16 vCPUs (Intel Xeon).", "r²SCAN+SOC single point with density of states (14 atoms, 105 k-points, 840-point k-mesh for the density of states): 83 s on 16 vCPUs (Intel Xeon).", "Together these used 61 vCPU-minutes."]}}